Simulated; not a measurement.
{"formula": "Sr2Pt2Bi", "space_group": "C2/c", "property": "Bader charges", "method": {"name": "r²SCAN+rVV10, with Bader's analysis of the density", "program": "our DFT code", "known_error": "In our tests on over 100 crystals, our DFT code's and VASP's mean charges of an element differed by 0.01 e in the median, and by about 0.3 e at most, in perchlorates, where our DFT code's match a calculation with all the electrons."}, "notes": ["A Bader charge is not an oxidation state: in a salt it's usually smaller, and in an alloy it also counts how the atoms share the space.", "Our own script averages the atoms' charges, and gives any maximum of the density on a bond between two like atoms of a non-metal or metalloid to those atoms.", "Electrons between the atoms, as in an electride, count as an atom's unless the density has a maximum there.", "The values leave out spin–orbit coupling."], "values": {"mean_charges_e": {"Sr": 1.36, "Pt": -1.17, "Bi": -0.38}, "mean_basin_volumes_Å3": {"Sr": 18.8, "Pt": 28.6, "Bi": 31.9}}, "structure": {"cell": {"a": 10.337, "b": 5.891, "c": 8.586, "beta": 104.16}, "sites": [["Sr", "8f", 0.1488, 0.1503, 0.1502], ["Pt", "8f", 0.1391, 0.368, 0.4883], ["Bi", "4e", 0, 0.6628, 0.25]], "relaxed_in": "r²SCAN+rVV10", "starting_structure": "a calculated one from the Alexandria database"}, "ground_state": {"method": "r²SCAN+rVV10", "program": "our DFT code", "energy_above_hull_meV_per_atom": 89, "magnetic_order": "none"}, "run_times": {"this_property": ["Our DFT code, r²SCAN+rVV10 single point with Bader charges (10 atoms, 405 k-points): 20 s on 16 vCPUs (AMD EPYC)."]}}